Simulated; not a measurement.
{"title": "HBr splitting its H–Br bond, from starts over Ti and O, on bare tetragonal SrTiO₃(001), TiO₂-ended", "sort": "an etchant's dissociation", "process": "chemical etching, by neutral molecules or atoms in a vacuum, with no ions, light or solvent", "equation": "the surface + HBr(g) → Br (on 1 Ti) + H (on 1 O)", "notation": "A star marks an atom that is bound to the rest of the solid, a dot a dangling bond, and (g) one molecule or atom in the gas.", "surface": "bare tetragonal SrTiO₃(001), TiO₂-ended.", "molecules": ["HBr, hydrogen bromide"], "series": [{"series": "A molecule parts over two of the surface's atoms (the proton's relay: none; the surface: bare tetragonal SrTiO₃(001), TiO₂-ended; the atoms to which its halves are drawn: Ti and O)", "what_changes": "the etchant", "here": "HBr"}, {"series": "A molecule parts over two of the surface's atoms (the etchant: HBr; the proton's relay: none; the atoms to which its halves are drawn: a cation and O)", "what_changes": "the surface and its site", "here": "bare tetragonal SrTiO₃(001), TiO₂-ended; Ti and O"}, {"series": "A molecule parts over two of the surface's atoms (the etchant: HBr; the proton's relay: none; the surface: bare tetragonal SrTiO₃(001), TiO₂-ended; the atoms to which its halves are drawn: Ti and O; the earlier steps' gas: HBr)", "what_changes": "the number of earlier steps on that atom", "here": "0"}], "method": {"slab": "The slab was cut from the bulk crystal, with 5 planes, of which the lowest 2 are held. Its back is bare and relaxed. For this record DFT relaxed all but the 40 held atoms of the slab's 104 (Sr₁₆Ti₂₄O₆₄), in a periodic cell of 11.00 by 11.00 Å at 90° (1.21 nm²) that is 25 Å high.", "dft": "Plane-wave PAW DFT, with a cutoff of 540 eV (around which the plane waves fade out), a 2×2 mesh of k-points shifted from Γ by 0.5 and 0.5 of a step, Gaussian smearing of 0.01 eV and a dipole correction. Each gas is one molecule in a box, at the same cutoff. Structures were converged on r²SCAN+rVV10's own forces, to 0.03 eV/Å unless a doubt says otherwise, by our optimiser, in which a learned potential only chooses the next point. Each energy is then a single point with a search for lower electronic states, magnetic ones included. The values in HSE06-D3(BJ), rev-vdW-DF2, RPBE and ωB97M-V are such single points on r²SCAN+rVV10's structures, and not those methods' own minima or saddles. RPBE has no dispersion term, so can put a state that dispersion binds, as it does a large adsorbed molecule, far too high.", "search": "Paths were searched with the potential PET-MAD (PET-MAD-S 1.6, learned from r²SCAN without spin), with D3(BJ) added. From 4 choices of reacting atoms it relaxed 80 poses with the bonds half made, tried to climb from 4 of them to saddles, and drove the bonds from 10 other starts, and found 10 paths, repeats included. One of the lowest paths was then tried in DFT. A lower path, or another reaction altogether, may exist. Any barrier between the gas and the path's start wasn't searched for in DFT. Beside those counts, a second search from 24 new starts, with another learned potential, offered DFT one further path.", "zero_point_terms": "They are harmonic, from the vibrations of 11 atoms at and around the reacting bonds, with all the others held."}, "known_errors": ["This sort of step hasn't been checked against measurements. Where 17 saddles from the same search were set against experiments, mostly for small molecules on silicon and metals, r²SCAN+rVV10's energy from the gas was off by 0.38 eV on average (70% of their mean size), and too low in 16.", "In a random 44 steps with a whole barrier, a harder search from another seed moved that by a mean 0.04 eV (3%), and lowered no highest saddle by over 0.05 eV, but in two it found only a barrier 0.3 or 0.5 eV (5 or 48%) higher. Of eight with a partial or stray path, it lowered one by 1.05 eV (75% of those barriers' mean). Of 11 with no barrier, it gave a saddle in one. ", "Energies are electronic ones, extrapolated to no smearing, with no zero-point, thermal or entropy terms and no spin–orbit coupling. They hold for this slab and coverage, and the slab's size wasn't varied for this case."], "doubts": ["This slab is the plain cut of the crystal's low-temperature form, and leaves out any reconstruction of the real face."], "reacting_bonds": {"mechanism_searched": "The molecule's Br is drawn towards Ti, but may end elsewhere. Its H is drawn towards O, but may end elsewhere.", "site_and_mechanism": "over two bonded atoms", "bonds_to_break": ["Br105–H106"], "pairs_that_the_search_drew_together": ["Ti81–Br105", "O101–H106"]}, "outcome": "No barrier was found along this path. DFT followed it downhill to the reacted state. It starts 0.15 eV below the reactants apart, with the gas's nearest atom 3.0 Å from one of the surface's.", "values": [{"quantity": "barrier from the path's start to its end", "definition": "No saddle was found, in r²SCAN+rVV10. The other methods didn't test that.", "eV": {"r²SCAN+rVV10": 0.0}}, {"quantity": "reaction energy", "definition": "The energy of the path's end less that of the reactants apart. It's negative where the step releases energy. The product is the minimum in which this path ends, and may not be the lowest.", "eV": {"r²SCAN+rVV10": -1.93, "HSE06-D3(BJ)": -2.08, "rev-vdW-DF2": -1.69, "RPBE": -1.32, "ωB97M-V": -1.98}, "agreement": "The slab's 4 methods with dispersion agree on the sign, and span 0.39 eV, or 20% of r²SCAN+rVV10's value. RPBE, without dispersion, has the same sign as r²SCAN+rVV10.", "zero_point_term_to_add_eV": {"r²SCAN+rVV10": 0.17}}], "notes": ["A separate search over sites and conformers found no product of this equation alone that lies more than 0.05 eV below this path's."], "states": {"about": "All of these are r²SCAN+rVV10's, unless a key names another method. An atom's number is its place in the cell, and a bonded neighbour is any atom within about 1.3 times the sum of the covalent radii, which at a saddle can be a mere contact. Energies count from the surface before the step, with any arriving gas far away. Stiff vibrations are the harmonic ones above 1300 cm⁻¹, of the atoms around the reacting bonds alone. A slab's gap and edges are those of the whole thin slab at its k-points, surface states and underside included, so they aren't the material's own. Those points omit Γ, so they can overstate even the slab's gap, and serve only to compare states. Where a molecule has no bound empty level, its LUMO is a state of its box. The dipole is the whole cell's, and is positive where its positive end is on top.", "in_order": [{"state": "the surface before the step", "is": "a minimum", "bonded_neighbours_Å": {"Ti81": "O89 1.85, O77 1.85, O101 1.86, O97 2.04, O93 2.05", "O101": "Ti81 1.86, Ti86 2.04, Sr66 2.61, Sr69 2.73"}, "bader_charges_e": {"Ti81": 2.29, "O101": -1.25}, "gap_eV": {"r²SCAN+rVV10": 1.88, "HSE06-D3(BJ)": 3.03}, "band_edges_from_the_vacuum_eV": {"r²SCAN+rVV10": {"highest_filled": -5.65, "lowest_empty": -3.76}, "HSE06-D3(BJ)": {"highest_filled": -6.31, "lowest_empty": -3.28}}, "dipole_e_Å": 0.0}, {"state": "the arriving gas", "is": "a molecule of HBr", "lengths_Å": {"Br105–H106": 1.42}, "stiff_vibrations_per_cm": [2637], "bonded_neighbours_Å": {"Br105": "H106 1.42", "H106": "Br105 1.42"}, "bader_charges_e": {"Br105": -0.13, "H106": 0.13}, "homo_lumo_gap_eV": {"r²SCAN+rVV10": 6.8, "HSE06-D3(BJ)": 7.31}}, {"state": "the path's start", "is": "no minimum, but the point from which DFT's free relaxation began, as the potential's search placed it", "energy_eV": -0.15, "lengths_Å": {"Br105–H106": 1.42, "Ti81–Br105": 4.23, "O101–H106": 3.02}}, {"state": "the path's end", "is": "a minimum", "energy_eV": -1.93, "lengths_Å": {"Br105–H106": 3.04, "Ti81–Br105": 2.44, "O101–H106": 0.97}, "stiff_vibrations_per_cm": [3700], "bonded_neighbours_Å": {"Ti81": "O89 1.81, O97 1.83, O93 2.11, O77 2.18, O101 2.20, Br105 2.44", "O101": "H106 0.97, Ti86 2.09, Ti81 2.20, Sr66 2.71, Sr69 3.01", "Br105": "Ti81 2.44", "H106": "O101 0.97"}, "bader_charges_e": {"Ti81": 2.25, "O101": -1.3, "Br105": -0.61, "H106": 0.59, "sum over the atoms from the gas": -0.02}, "gap_eV": {"r²SCAN+rVV10": 1.87, "HSE06-D3(BJ)": 3.02}, "dipole_e_Å": -0.46}]}, "structures": {"about": "Positions in Å of the reacting groups and the atoms that hold them, with the vacuum along +z. The minima and saddles are r²SCAN+rVV10's. The slab is periodic in its plane, so two bonded atoms may be printed a cell apart.", "the path's start": "Sr66 2.72 5.48 11.96; Sr69 -0.02 2.73 11.95; O77 2.74 2.77 11.86; Ti81 2.67 2.74 13.72; Ti86 -0.08 5.50 13.70; O89 1.42 1.39 13.79; O93 4.19 4.12 13.78; O97 4.17 1.37 13.78; O101 1.44 4.13 13.84; Br105 2.10 3.41 17.86; H106 1.20 3.78 16.82", "the path's end": "Sr66 2.73 5.44 11.92; Sr69 0.02 2.72 11.95; O77 2.70 2.82 11.85; Ti81 2.82 2.54 14.00; Ti86 -0.14 5.55 13.70; O89 1.40 1.44 13.73; O93 4.19 4.12 13.71; O97 4.15 1.34 13.67; O101 1.50 4.30 14.04; Br105 2.98 2.64 16.43; H106 2.10 4.87 14.56"}, "run_times": ["search for the step's paths with the learned potential PET-MAD and D3(BJ) (106 atoms): 640 s on 16 vCPUs (AMD EPYC).", "starts for a second search with the learned potential PET-MAD and D3(BJ) (106 atoms): 311 s on 8 vCPUs (AMD EPYC).", "searches for saddles and their ends with a learned potential, and not DFT (106 atoms): 13 s on one shared H100.", "single points on a second search's paths with the learned potential PET-MAD and D3(BJ) (106 atoms): 50 s on 4 vCPUs (Intel Xeon).", "r²SCAN+rVV10 relaxation, with the learned potential PET-MAD choosing the steps, 4 runs (104 to 106 atoms): 83 to 201 s each on 16 vCPUs (AMD EPYC, Intel Xeon).", "r²SCAN+rVV10 single point, with a search for lower electronic states, 6 runs (104 to 106 atoms): 209 to 387 s each on 16 vCPUs (AMD EPYC, AMD EPYC 9755, Intel Xeon 6975P-C).", "r²SCAN+rVV10 relaxation of a molecule in the DFT code, with the learned potential PET-MAD choosing the steps (2 atoms): 13 s on 8 vCPUs (AMD EPYC).", "r²SCAN+rVV10 single point of a molecule in the DFT code, with a search for lower electronic states (2 atoms): 16 s on 8 vCPUs (AMD EPYC).", "r²SCAN+rVV10 search for saddles and their ends in the DFT code, with the learned potential PET-MAD choosing the steps (106 atoms): 744 s on 16 vCPUs (Intel Xeon).", "search for the lowest product with the learned potential PET-MAD and D3(BJ) (106 atoms): 444 s on 16 vCPUs (Intel Xeon).", "rev-vdW-DF2 single point of a molecule in the DFT code, with a search for lower electronic states (2 atoms): 11 s on 8 vCPUs (AMD EPYC).", "RPBE single point of a molecule in the DFT code, with a search for lower electronic states (2 atoms): 6 s on 8 vCPUs (AMD EPYC).", "HSE06-D3(BJ) single point of a molecule in the DFT code, with a search for lower electronic states (2 atoms): 13 s on 8 vCPUs (AMD EPYC).", "ωB97M-V single point of a molecule in the DFT code, with a search for lower electronic states (2 atoms): 33 s on 8 vCPUs (AMD EPYC).", "rev-vdW-DF2 single point, with a search for lower electronic states, 2 runs (104 to 106 atoms): 107 to 134 s each on 16 vCPUs (AMD EPYC, Intel Xeon).", "RPBE single point, with a search for lower electronic states, 2 runs (104 to 106 atoms): 116 to 129 s each on 16 vCPUs (AMD EPYC, Intel Xeon).", "HSE06-D3(BJ) single point, with a search for lower electronic states, 2 runs (104 to 106 atoms): 1,255 to 2,440 s each on 16 vCPUs (Intel Xeon).", "ωB97M-V single point, with a search for lower electronic states, 2 runs (104 to 106 atoms): 7,190 to 7,539 s each on 16 vCPUs (AMD EPYC 9755).", "r²SCAN+rVV10 force constants by finite differences in the DFT code, 2 runs (104 to 106 atoms): 1,008 to 1,133 s each on 16 vCPUs (AMD EPYC, Intel Xeon).", "r²SCAN+rVV10 force constants by finite differences in the DFT code (2 atoms): 20 s on 8 vCPUs (AMD EPYC)."]}